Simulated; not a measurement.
{"formula": "CsKSnI4", "space_group": "I4mm", "property": "band gap", "method": {"name": "HSE06, without phonons or spin–orbit coupling, but for the values that name the coupling", "program": "dft", "known_error": "In our tests on 31 oxides and halides of Zn, Cd, Ga, In, Ge, Sn or Sb, HSE06's gap was nearly always narrower than the measured one, by 0.55 eV on average."}, "notes": ["The change that spin–orbit coupling makes to the gap is from HSE06 made self-consistent with it.", "If this is a halide perovskite, its gap with the coupling is far too narrow: in our tests by 0.5 eV with germanium, and in static cubic cells by 1.1 to 2.1 with tin and 1.5 with lead.", "Coordinates of k are in the reciprocal axes of the conventional cell."], "values": {"band_gap_eV": 1.22, "gap_type": "direct", "valence_top_at": "zone-boundary point k = (0.5, 0.5, 0)", "conduction_bottom_at": "zone-boundary point k = (0.5, 0.5, 0)", "least_direct_gap_eV": 1.22, "band_gap_with_spin_orbit_eV": 0.99, "least_direct_gap_with_spin_orbit_eV": 0.99}, "structure": {"cell": {"a": 6.089, "c": 18.473}, "sites": [["Cs", "2a", 0, 0, 0], ["K", "2a", 0, 0, 0.272], ["Sn", "2a", 0, 0, 0.6356], ["I", "2a", 0, 0, 0.4614], ["I", "2a", 0, 0, 0.8019], ["I", "4b", 0, 0.5, 0.1417]], "relaxed_in": "r²SCAN+rVV10", "starting_structure": "a calculated one from the Alexandria database"}, "ground_state": {"method": "r²SCAN+rVV10", "program": "dft", "energy_above_hull_meV_per_atom": 75, "band_gap_eV": 0.98, "band_gap_with_spin_orbit_eV": 0.77, "magnetic_order": "none"}, "run_times": {"this_property": ["HSE06 single point with band energies (7 atoms, 75 k-points, bands at 3 k-points): 45 s on 16 vCPUs (Intel Xeon).", "HSE06 single point (7 atoms, 16 k-points): 10 s on 16 vCPUs (Intel Xeon).", "HSE06+SOC single point (7 atoms, 16 k-points): 67 s on 16 vCPUs (Intel Xeon).", "Together these used 33 vCPU-minutes."]}}